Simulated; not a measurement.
{"formula": "Nb5S4", "space_group": "I4/m", "property": "electric field gradients and quadrupole couplings", "method": {"name": "r²SCAN", "program": "dft", "known_error": "In our tests on 74 crystals, 83 quadrupole couplings of various elements lay typically 10% from the measured ones, and within 25% four times in five, though small ones can be far off."}, "notes": ["The gradients are for atoms at rest. Vzz is the tensor's principal value of largest size. A coupling is the size of eQVzz/h, for the isotope's tabulated quadrupole moment Q (Stone, IAEA, INDC(NDS)-0833, 2021). A site's number counts its element's sites in the structure's order."], "caution": "Some of these results are doubtful; see the notes after them.", "values": {"sites": {"Nb1": {"Vzz_1e21_V_per_m2": -14.9, "asymmetry": 0.0, "Vzz_axis": "along c", "isotope": "93Nb", "quadrupole_coupling_size_MHz": 116, "highest_NQR_line_MHz": 19.3}, "Nb2": {"Vzz_1e21_V_per_m2": -7.61, "asymmetry": 0.32, "Vzz_axis": "at right angles to c", "isotope": "93Nb", "quadrupole_coupling_size_MHz": 58.9, "highest_NQR_line_MHz": 9.74}, "S": {"Vzz_1e21_V_per_m2": 1.92, "asymmetry": 0.7, "isotope": "33S", "quadrupole_coupling_size_MHz": 3.23, "highest_NQR_line_MHz": 1.74}}}, "structure": {"cell": {"a": 9.664, "c": 3.332}, "sites": [["Nb", "2a", 0, 0, 0], ["Nb", "8h", 0.2981, 0.3746, 0], ["S", "8h", 0.0608, 0.2735, 0]], "relaxed_in": "r²SCAN", "starting_structure": "a calculated one from the Alexandria database"}, "ground_state": {"method": "r²SCAN", "program": "dft", "energy_above_hull_meV_per_atom": 12, "magnetic_order": "none"}, "notes_on_the_results": {"notes": ["By Löwdin's projections, Nb1's d orbitals hold 4.40 electrons, and dxy + dx²−y² − (dxz + dyz)/2 − dz² is −0.21, with z along the axis of Vzz; Nb2's d orbitals hold 4.39 electrons, and dxy + dx²−y² − (dxz + dyz)/2 − dz² is −0.22, with z along the axis of Vzz. These counts move charge from anions to cations, so they compare only between sites with like neighbours, and to about 0.03 electron. A positive imbalance makes Vzz more positive, but uneven p orbitals, which aren't counted, often outweigh it.", "At S, a coarser mesh of k-points may change the gradient by up to a quarter, or by 0.04 × 10²¹ V/m² where it is small."]}, "run_times": {"this_property": ["r²SCAN single point with electric field gradients, 2 runs (9 atoms): 7 s (1,280 k-points) and 13 s (2,592 k-points) on 16 vCPUs (AMD EPYC).", "r²SCAN single point (9 atoms, 625 k-points): 17 s on 4 vCPUs (AMD EPYC).", "Together these used 6.5 vCPU-minutes."]}}